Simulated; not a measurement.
{"formula": "Ti4WZn3", "space_group": "P4/mmm", "property": "orbital make-up of the electronic states", "method": {"name": "r²SCAN, with Löwdin's projections of the states", "program": "our DFT code", "known_error": "In our tests on 61 crystals, our DFT code and VASP agreed within 0.05 eV on a centre and 1 point on a share nine times in ten, but another choice of orbitals often changes a share by 10 to 60% of itself, and typically moves a centre by 0.1 eV, or by 0.3 for an early metal's d and 0.7 for a metal's p."}, "notes": ["Our DFT code projects the states on free atoms' orbitals, made orthogonal by Löwdin's method, and our own script averages over energy, so counts and shares are approximate.", "A shell's centre is the mean energy of the middle 80% of its filled states, over all its element's atoms, and its marks are the means around their 10% and 90% points. Its count includes its share of the bonds, so a formally empty shell has one too.", "In our tests against measurement (in arXiv:1505.05245 and arXiv:2007.11150), r²SCAN put the d states of Zn and Cd 1.6 to 3.2 eV too high.", "Energies are from the Fermi level, and states are counted down to −17 eV. A shell may have gaps between its marks, so its centre is a mean and needn't be a level. Weight in a distant band can pull a mark far out, and the centre too.", "Densities of states are of both spins, and are converged to about 5%, except beside narrow peaks and in dips. Those at the Fermi level are averaged over about 0.1 eV, so beside a steep edge they take in its tail.", "The rest of the states lies in shells that aren't named, such as most elements' outer s, or in no orbital, as between the atoms. Most metals' empty p shells aren't projected on, so their neighbours' counts and shares take in part of that weight.", "These states are calculated without spin–orbit coupling, which would split W 5d."], "caution": "The crystal's structure or ground state is in some doubt; see the notes after the results.", "values": {"filled_shells": {"Ti 3d": {"electrons_per_atom": 3.1, "centre_eV": -1.48, "lower_mark_eV": -4.1, "upper_mark_eV": -0.3}, "W 5d": {"electrons_per_atom": 5.2, "centre_eV": -1.81, "lower_mark_eV": -3.5, "upper_mark_eV": -0.6}, "Zn 3d": {"electrons_per_atom": 9.9, "centre_eV": -7.23, "lower_mark_eV": -7.5, "upper_mark_eV": -7.0}}, "states_at_the_fermi_level_per_eV_per_atom": 0.58, "mean_states_per_eV_per_atom_in_ranges_from_the_fermi_level": {"−1.5 to 0 eV": 0.98, "−0.3 to 0 eV": 0.66, "0 to 0.3 eV": 0.56, "0 to 1.5 eV": 0.83}, "shares_at_the_fermi_level_percent": {"Ti 3d": 69, "W 5d": 11, "Zn 3d": 1, "the rest": 19}, "states_at_the_fermi_level_per_eV_per_atom_of_its_element": {"Ti 3d": 0.79, "W 5d": 0.53, "Zn 3d": 0.012}}, "structure": {"cell": {"a": 3.19, "c": 12.284}, "sites": [["Ti", "2g", 0, 0, 0.1211], ["Ti", "2g", 0, 0, 0.3763], ["W", "1c", 0.5, 0.5, 0], ["Zn", "1d", 0.5, 0.5, 0.5], ["Zn", "2h", 0.5, 0.5, 0.2485]], "relaxed_in": "r²SCAN", "starting_structure": "a calculated one from the Alexandria database"}, "ground_state": {"method": "r²SCAN", "program": "our DFT code", "energy_above_hull_meV_per_atom": 22, "magnetic_order": "antiferromagnetic"}, "notes_on_the_results": {"notes": ["Within 1.5 eV of the Fermi level the density of states, per eV and atom and averaged over about 0.1 eV, is highest (1.26) at −0.55 eV. It stays above half of that from −1.83 to −0.12 eV, which reaches beyond those 1.5 eV. Within 1.5 eV of the Fermi level it is lowest (0.52) at +0.25 eV.", "The remaining notes are on the crystal's structure and ground state.", "Only some starts reach its moments, and DFT often gives such a metal moments that the real one lacks, so this one's may not be real.", "In its magnetic order, a distortion strains the crystal by up to 0.8%, which is averaged out in the structure that is given."]}, "run_times": {"this_property": ["Our DFT code, r²SCAN single point with density of states (16 atoms, 396 k-points, 2,541-point k-mesh for the density of states, spin-polarised): 96 s on 16 vCPUs (AMD EPYC)."]}}